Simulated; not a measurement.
{"formula": "K3Sc3NpTe8", "space_group": "R-3m", "property": "Bader charges", "method": {"name": "r²SCAN+rVV10, with Bader's analysis of the density", "program": "our DFT code", "known_error": "In our tests on over 100 crystals, our DFT code's and VASP's mean charges of an element differed by 0.01 e in the median, and by about 0.3 e at most, in perchlorates, where our DFT code's match a calculation with all the electrons."}, "notes": ["Sites are numbered by element in the order of the structure's list, and are given only where an element's atoms differ by 0.05 e or more.", "A Bader charge is not an oxidation state: in a salt it's usually smaller, and in an alloy it also counts how the atoms share the space.", "Our own script averages the atoms' charges, and gives any maximum of the density on a bond between two like atoms of a non-metal or metalloid to those atoms.", "The values leave out spin–orbit coupling.", "The remaining notes are on the crystal's structure and ground state.", "A partly filled 5f shell has several states in r²SCAN, and a calculation can end in one that is up to 0.1 eV per atom above the lowest, with another gap and another ranking of the magnetic orders.", "The ground state's moments on neptunium are the spins alone, without the orbital moments that spin–orbit coupling brings. The real moments on neptunium, and their order, may be quite different, or they may vanish.", "With moments on an open 5f shell, the gap in r²SCAN+rVV10 was typically one to two thirds of HSE06's in our tests, both without spin–orbit coupling, which may narrow them.", "With spin–orbit coupling a gap in r²SCAN+rVV10 is usually too narrow, so it needn't be nearer the real one than the gap without.", "r²SCAN+rVV10 can choose the wrong magnetic order, or give one to a crystal that really has none."], "caution": "The crystal's structure or ground state is in some doubt; see the notes after the results.", "structure": {"cell": {"a": 8.536, "c": 24.437}, "sites": [["K", "9d", 0.5, 0, 0.5], ["Sc", "9e", 0.5, 0, 0], ["Np", "3a", 0, 0, 0], ["Te", "6c", 0, 0, 0.2667], ["Te", "18h", 0.1603, 0.8397, 0.5981]], "relaxed_in": "r²SCAN+rVV10", "starting_structure": "a calculated one from the Alexandria database"}, "values": {"mean_charges_e": {"K": 0.79, "Sc": 1.72, "Np": 1.7, "Te": -1.15}, "charges_of_unlike_sites_e": {"Te1": -1.25, "Te2": -1.12}, "mean_basin_volumes_Å3": {"K": 22.5, "Sc": 11.9, "Np": 22.1, "Te": 47.9}}, "ground_state": {"method": "r²SCAN+rVV10", "program": "our DFT code", "energy_above_hull_meV_per_atom": 29, "magnetic_order": "ferromagnetic", "kind_of_order_is_decided_in_this_method": false}, "notes_on_the_results": {"notes": ["The remaining notes are on the crystal's structure and ground state.", "The magnetic order is undecided, since the states that were compared may fill their orbitals differently."]}, "run_times": {"this_property": ["Our DFT code, r²SCAN+rVV10 single point with Bader charges (15 atoms, 108 k-points, spin-polarised): 1.8 min on 16 vCPUs (Intel Xeon)."]}}